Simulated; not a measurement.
{"formula": "CaIrGa2Al2", "space_group": "Pmma", "property": "optical response and colour of a metal", "method": {"name": "r²SCAN", "program": "dft", "known_error": "In our tests on 21 metals, its reflectance near 633 nm missed the measured one by 4 percentage points in the median, but by 19 to 28 in copper, TiN and AuAl₂, and in an earlier test by 38 in VN."}, "notes": ["The spectrum is that of independent particles, without local fields or spin–orbit coupling. The free electrons' damping isn't calculated, but taken as 0.1 eV. The transitions between bands are smeared by 0.1 eV, and their lifetimes, which would smooth peaks and dips, are left out.", "A reflectance is a flat surface's at normal incidence, and the colour is that of its mirror reflection in daylight. They and ε are means over polarisations. The film is free-standing and has that mean ε, and the sunlight is AM1.5G. The sphere is far smaller than the wavelength, and a value for a range is a mean over photon energy.", "The lowest plasmon is taken as the first energy at which ε₁ rises through zero with an ε₂ under 2, or under 5 if that zero is sharp. The strongest peak of energy loss can lie far higher. Over 8 eV ε₁ often grazes zero, so the plasmon can be many eV wide, and another zero could have counted. Its energy hasn't been tested against measurement."], "values": {"unscreened_plasma_energy_of_free_electrons_eV": 3.82, "least_unscreened_plasma_energy_over_polarisations_eV": 3.23, "polarisation_of_plasmon_and_onset": "along b", "lowest_plasmon_eV": 14.94, "interband_onset_eV": null, "reflectance_percent": {"450 nm": 60, "550 nm": 57, "633 nm": 54, "650 nm": 53}, "permittivity_at_633_nm": {"ε1": 17, "ε2": 28}, "interband_ε2": {"0.5 eV": 27, "0.75 eV": 16, "1 eV": 14, "1.25 eV": 14, "1.5 eV": 15, "2 eV": 29, "3 eV": 18, "5 eV": 7.6}, "colour_CIELAB": {"L*": 80, "a*": 0, "b*": -3, "C*": 3}, "sunlight_absorbed_by_an_opaque_piece_percent": 47, "daylight_through_a_10_nm_film_percent": 15, "width_of_hyperbolic_range_eV": 0.0, "absorption_of_a_small_sphere_in_water_um2_per_um3": {"400 to 700 nm": 9.3, "700 to 1350 nm": 5.0}, "mean_interband_ε2_from_800_to_2500_nm": 16}, "structure": {"cell": {"a": 7.944, "b": 4.015, "c": 6.891}, "sites": [["Ca", "2e", 0.25, 0, 0.3907], ["Ir", "2e", 0.25, 0, 0.8142], ["Ga", "4j", 0.0533, 0.5, 0.6969], ["Al", "2a", 0, 0, 0], ["Al", "2f", 0.25, 0.5, 0.0435]], "relaxed_in": "r²SCAN", "starting_structure": "a calculated one from the Open Quantum Materials Database"}, "ground_state": {"method": "r²SCAN", "program": "dft", "energy_above_hull_meV_per_atom": 113, "magnetic_order": "none"}, "notes_on_the_results": {"notes": ["The free electrons' plasma energy is 3.82 eV (3.2 along a, 4.6 along b and 3.5 along c). The plasmon is given for light polarised along b, where the crystal conducts best. That polarisation's ε₁ first rises through zero at 1.18 eV, but with an ε₂ of 8.6 that is too damped to count as a plasmon. The lowest zero that is sharp, or has little loss, is the plasmon at 14.94 eV.", "Up to 8 eV, the mean ε₂ of the transitions between bands has a local peak of 31 at 2.1 eV. For light polarised along b, the ε₂ of the transitions between bands is already over 1 at 0.3 eV, the lowest energy that is looked at, so no onset is given. A clear window, in which it stays under 1 just above the plasmon, is looked for only where the plasmon lies under 5 eV.", "At 633 nm, by axis, ε is 25 + 35i along a, 14 + 16i along b and 11 + 33i along c. Depending on the polarisation, it reflects 58% along a, 45% along b and 58% along c, a contrast of 13 points.", "Between 0.5 and 5 eV, a small sphere of it in water absorbs with its most prominent peak at 1.15 eV, where its cross-section for each volume is 6.8 μm² per μm³ and ε is −1.7 + 8.7i for the polarisation that absorbs most. By 5 eV that cross-section has risen further, to 67. The sphere's plasmon needs ε₁ near −3.5 and a small ε₂.", "From 2.48 eV to 3.21 eV, ε₁ is negative for one polarisation and positive for another, and that is the widest of several such stretches. But to count as hyperbolic it has to be larger in size than ε₂ in both, and no such range is 0.05 eV wide. Within that stretch it comes nearest at 2.61 eV, where ε is −1.9 + 29i along a, 4.9 + 24i along b and −5.5 + 28i along c."]}, "run_times": {"this_property": ["r²SCAN single point with independent-particle optics (12 atoms, 280 k-points, 140-point k-mesh for the optics, 145 bands, k·p interpolation between the k-points): 1.8 min on 4 vCPUs (AMD EPYC)."]}}